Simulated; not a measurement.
{"formula": "KAcCr2O8", "space_group": "P-3m1", "property": "relaxed structure and formation energy", "method": {"name": "r²SCAN", "program": "dft", "known_error": "On oxides and halides in our tests, it missed measured formation enthalpies by 0.07 eV per atom and volumes by 1% on average."}, "notes": ["A learned potential took the relaxation's first steps, and DFT finished it. No distortion of lower symmetry was looked for, except any that an order of spins or orbitals brings, so the crystal may be unstable against one.", "The values with spin–orbit coupling rest on a further run, with no atom moved. All the others leave it out.", "The hull is built from a list of measured and predicted phases of these elements, in the same method. Most of those were relaxed by a learned potential and then loosely by DFT, which in a few left the potential's cell as it was.", "In our tests the cohesive energies of 22 transition metals missed by 0.4 eV per atom on average, and a compound carries its elements' errors in proportion.", "A label such as O1 counts that element's sites, in the structure's order.", "Our list of phases has no other structure of this formula, so none was compared.", "Actinium has no stable isotope, so this crystal is radioactive.", "In a chromate or an alkali metal's vanadate, the gap in r²SCAN can be too wide, as four were by 15 to 23% in our tests."], "values": {"formation_energy_eV_per_atom": -2.375, "energy_above_hull_meV_per_atom": 30, "cohesive_energy_eV_per_atom": 5.22, "band_gap_eV": 3.18, "gap_is_direct": true, "least_direct_gap_eV": 3.18, "density_g_per_cm3": 3.55, "volume_Å3_per_atom": 19.41, "magnetic_order": "none", "formation_energy_with_spin_orbit_eV_per_atom": -2.375, "band_gap_with_spin_orbit_eV": 3.13, "least_direct_gap_with_spin_orbit_eV": 3.13, "dimensions_of_bonding": 3, "is_polar": false, "nearest_neighbours_Å": {"Cr–O": 1.59, "Ac–O": 2.48, "K–O": 2.88}, "neighbours": {"K": "12 O (6 at 2.88 and 6 at 3.40 Å)", "Cr": "4 O (1 at 1.59 and 3 at 1.66 Å) [CrO₄ tetrahedron]", "Ac": "6 O at 2.48 Å [AcO₆ octahedron, angles 80 to 100°]", "O1": "1 Cr at 1.59 Å and 3 K at 3.40 Å", "O2": "1 Cr at 1.66 Å, 1 Ac at 2.48 Å and 1 K at 2.88 Å"}, "shortest_distances_of_other_pairs_Å": {"K–Cr": 3.78, "K–Ac": 3.89}, "lowest_mixture_of_other_formulas": [{"formula": "Ac2Cr3O12", "space_group": "Fddd", "share_of_atoms": 0.708, "formation_energy_eV_per_atom": -2.511, "structure_is_by_analogy": true}, {"formula": "K2CrO4", "space_group": "Pnma", "share_of_atoms": 0.292, "formation_energy_eV_per_atom": -2.149, "structure_is_from": "the Materials Project"}], "energy_above_that_mixture_meV_per_atom": 30}, "structure": {"cell": {"a": 5.882, "c": 7.774}, "sites": [["K", "1a", 0, 0, 0], ["Cr", "2d", "1/3", "2/3", 0.2146], ["Ac", "1b", 0, 0, 0.5], ["O", "2d", "1/3", "2/3", 0.0099], ["O", "6i", 0.1801, 0.8199, 0.2863]], "relaxed_in": "r²SCAN", "before_relaxation": {"source": "a calculated one from the Alexandria database", "space_group": "P-3m1", "cell": {"a": 5.961, "c": 7.99}, "sites": [["K", "1a", 0, 0, 0], ["Cr", "2d", "1/3", "2/3", 0.2248], ["Ac", "1b", 0, 0, 0.5], ["O", "2d", "1/3", "2/3", 0.0223], ["O", "6i", 0.1796, 0.8204, 0.2949]]}}, "notes_on_the_results": {"notes": ["Through its 4 O, Cr shares corners with 3 Ac. Through its 6 O, Ac shares corners with 6 Cr. That count leaves out K.", "The formation energy is relative to bcc K, antiferromagnetic bcc Cr, fcc Ac and O₂ molecules.", "No moments survive from a start with parallel spins.", "The band gap is direct, at Γ."]}, "run_times": {"relaxation_and_ground_state": ["The learned potential PET-OMat, first guess at the structure, which DFT may not use (12 atoms): 10 s on 4 vCPUs (AMD EPYC).", "r²SCAN single point, 3 runs (12 atoms): from 8 s (36 k-points) to 28 s (240 k-points) on 4 vCPUs (Intel Xeon), summing to 64 s.", "r²SCAN relaxation (12 atoms, 48 k-points, 6 steps): 47 s on 4 vCPUs (Intel Xeon).", "r²SCAN single point with band energies, 2 runs (12 atoms, 48 k-points): 14 s (bands at 7 k-points) and 16 s (bands at 38 k-points) on 4 vCPUs (Intel Xeon).", "r²SCAN+SOC single point with band energies (12 atoms, 36 k-points, bands at 7 k-points): 18 s on 16 vCPUs (AMD EPYC).", "Together these used 15 vCPU-minutes."]}}